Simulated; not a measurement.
{"formula": "Ca3PdPt2", "space_group": "Cmmm", "property": "orbital make-up of the electronic states", "method": {"name": "r²SCAN, with Löwdin's projections of the states", "program": "our DFT code", "known_error": "In our tests on 61 crystals, our DFT code and VASP agreed within 0.05 eV on a centre and 1 point on a share nine times in ten, but another choice of orbitals often changes a share by 10 to 60% of itself, and typically moves a centre by 0.1 eV, or by 0.3 for an early metal's d and 0.7 for a metal's p."}, "notes": ["Our DFT code projects the states on free atoms' orbitals, made orthogonal by Löwdin's method, and our own script averages over energy, so counts and shares are approximate.", "A shell's centre is the mean energy of the middle 80% of its filled states, over all its element's atoms, and its marks are the means around their 10% and 90% points. Its count includes its share of the bonds, so a formally empty shell has one too.", "Energies are from the Fermi level, and states are counted down to −12 eV. A shell may have gaps between its marks, so its centre is a mean and needn't be a level. Weight in a distant band can pull a mark far out, and the centre too.", "Densities of states are of both spins, and are converged to about 5%, except beside narrow peaks and in dips. Those at the Fermi level are averaged over about 0.1 eV, so beside a steep edge they take in its tail.", "The empty d shell of Ca is projected on for the shares, and not for the counts.", "The d shell of Ca is wide enough to take in part of the neighbours' states, so its weight at the Fermi level can be too high.", "These states are calculated without spin–orbit coupling, which would split Pt 5d."], "caution": "Some of these results are doubtful; see the notes after them.", "values": {"filled_shells": {"Pd 4d": {"electrons_per_atom": 9.7, "centre_eV": -2.51, "lower_mark_eV": -3.3, "upper_mark_eV": -1.7}, "Pt 5d": {"electrons_per_atom": 9.5, "centre_eV": -2.55, "lower_mark_eV": -3.4, "upper_mark_eV": -1.6}}, "states_at_the_fermi_level_per_eV_per_atom": 0.26, "mean_states_per_eV_per_atom_in_ranges_from_the_fermi_level": {"−1.5 to 0 eV": 0.43, "−0.3 to 0 eV": 0.3, "0 to 0.3 eV": 0.2, "0 to 1.5 eV": 0.37}, "shares_at_the_fermi_level_percent": {"Ca 3d": 32, "Pt 5d": 20, "Pd 4d": 8, "the rest": 40}, "states_at_the_fermi_level_per_eV_per_atom_of_its_element": {"Ca 3d": 0.17, "Pd 4d": 0.12, "Pt 5d": 0.15}}, "structure": {"cell": {"a": 4.912, "b": 14.771, "c": 3.476}, "sites": [["Ca", "2a", 0, 0, 0], ["Ca", "4i", 0, 0.3299, 0], ["Pd", "2c", 0.5, 0, 0.5], ["Pt", "4j", 0, 0.1635, 0.5]], "relaxed_in": "r²SCAN", "starting_structure": "a calculated one from the Alexandria database"}, "ground_state": {"method": "r²SCAN", "program": "our DFT code", "energy_above_hull_meV_per_atom": 34, "magnetic_order": "none"}, "notes_on_the_results": {"notes": ["Within 1.5 eV of the Fermi level the density of states, per eV and atom and averaged over about 0.1 eV, is highest (0.66) at the lower end of that range. Within 1.5 eV of the Fermi level it is lowest (0.19) at +0.20 eV.", "The rest of the states lies in shells that aren't named, such as most elements' outer s, or in no orbital, as between the atoms. At the Fermi level it is so large that the named shells are a poor description. Most metals' empty p shells aren't projected on, so their neighbours' counts and shares take in part of that weight."]}, "run_times": {"this_property": ["Our DFT code, r²SCAN single point with density of states, 2 runs (6 atoms, 640 k-points, 3,724-point k-mesh for the density of states): 19 to 22 s each on 16 vCPUs (AMD EPYC).", "Of these, the runs added for the analysis of the shells (methods run: r²SCAN) used 5.9 vCPU-minutes.", "Of these, the runs added for the analysis of the Fermi level (methods run: r²SCAN) used 5.1 vCPU-minutes.", "A calculation may also rest on runs that weren't added for it."]}}